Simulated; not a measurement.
{"formula": "MnFe2Pd6", "space_group": "C2/m", "property": "electric field gradients and quadrupole couplings", "method": {"name": "r²SCAN", "program": "our DFT code", "known_error": "In our tests on 74 crystals, none a known magnet or with a U, 83 quadrupole couplings lay typically 10% from the measured ones, but small ones can be far off, and in four salts with nearly degenerate d orbitals Fe's Mössbauer splittings were mostly 1.6 to 3 times too large."}, "notes": ["The gradients are for atoms at rest. Vzz is the tensor's principal value of largest size. A coupling is the size of eQVzz/h, for the isotope's tabulated quadrupole moment Q (Stone, IAEA, INDC(NDS)-0833, 2021). A site's number counts its element's sites in the structure's order.", "The gradients are those of the magnetic state, whose order, uneven filling of the orbitals or slight distortion can give a site a gradient or an asymmetry that the structure's symmetry forbids. Where it makes a site's atoms differ, the largest is given. An NQR line leaves out the hyperfine field of that order, which would split it.", "The remaining notes are on the crystal's structure and ground state.", "r²SCAN puts the magnetic metals Cr, Fe and Co too low in energy beside many of their compounds, so one that has been made can seem unstable, most of all where that element is among its competing phases.", "r²SCAN can give a metal moments that are too large, or that the real one lacks, and can choose the wrong order."], "caution": "Some of these results are doubtful; see the notes after them.", "values": {"sites": {"Mn": {"Vzz_1e21_V_per_m2": -2.68, "asymmetry": 0.19, "Vzz_axis": "at 22° to its shortest bond (to Pd)", "isotope": "55Mn", "quadrupole_coupling_size_MHz": 21.4, "highest_NQR_line_MHz": 6.37}, "Fe": {"Vzz_1e21_V_per_m2": -0.96, "asymmetry": 0.7}, "Pd1": {"Vzz_1e21_V_per_m2": 2.95, "asymmetry": 0.28, "isotope": "105Pd", "quadrupole_coupling_size_MHz": 47.1, "highest_NQR_line_MHz": 13.9}, "Pd2": {"Vzz_1e21_V_per_m2": -2.2, "asymmetry": 0.62, "isotope": "105Pd", "quadrupole_coupling_size_MHz": 35.1, "highest_NQR_line_MHz": 9.88}, "Pd3": {"Vzz_1e21_V_per_m2": 4.66, "asymmetry": 0.44, "isotope": "105Pd", "quadrupole_coupling_size_MHz": 74.4, "highest_NQR_line_MHz": 21.5}}}, "structure": {"cell": {"a": 8.455, "b": 3.935, "c": 8.092, "beta": 104.18}, "sites": [["Mn", "2a", 0, 0, 0], ["Fe", "4i", 0.3143, 0, 0.7611], ["Pd", "4i", 0.0071, 0, 0.3199], ["Pd", "4i", 0.3354, 0, 0.4421], ["Pd", "4i", 0.3393, 0, 0.1021]], "relaxed_in": "r²SCAN", "starting_structure": "a calculated one from the Alexandria database"}, "ground_state": {"method": "r²SCAN", "program": "our DFT code", "energy_above_hull_meV_per_atom": 46, "magnetic_order": "ferromagnetic", "kind_of_order_is_decided_in_this_method": false}, "notes_on_the_results": {"notes": ["By Löwdin's projections, Mn's d orbitals hold 5.48 electrons, and dxy + dx²−y² − (dxz + dyz)/2 − dz² is −0.03, with z along the axis of Vzz. These counts move charge from anions to cations, so they compare only between sites with like neighbours, and to about 0.03 electron. A positive imbalance makes Vzz more positive, but uneven p orbitals, which aren't counted, often outweigh it.", "The gradient at Pd1, Pd2 and Pd3 is what is left of large parts that cancel. In our repeats of gradients over 0.3 × 10²¹ V/m² that passed our other checks, our DFT code's and VASP's sizes differed by over a quarter at 3 of 36 sites of Pd and 12 of 55 of Pt.", "At Fe, Pd1, Pd2 and Pd3, a coarser mesh of k-points may change the gradient by up to a quarter, or by 0.04 × 10²¹ V/m² where it is small.", "The remaining notes are on the crystal's structure and ground state.", "The magnetic order is undecided, since the lowest states are too close to rank with confidence."]}, "run_times": {"this_property": ["Our DFT code, r²SCAN single point with electric field gradients, 2 runs (9 atoms, spin-polarised): 1.7 min (1,536 k-points) and 4.2 min (3,072 k-points) on 16 vCPUs (AMD EPYC).", "Our DFT code, r²SCAN single point (9 atoms, 675 k-points, spin-polarised): 75 s on 16 vCPUs (AMD EPYC).", "Together these used 1.9 vCPU-hours."]}}